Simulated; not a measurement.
{"formula": "NaHSeO4", "space_group": "P2_1/c", "property": "electronic permittivity and Born charges", "method": {"name": "HSE06 perturbation theory, with the ions held, on the structure from r²SCAN", "program": "dft", "known_error": "In our tests of HSE06 on 19 crystals without moments, the electronic permittivity was typically 2% from the measured one, and at worst 35% too low, but no tested crystal was molecular or hydrogen-bonded."}, "notes": ["The indices and the reflectance, at normal incidence, hold well below the gap and above the vibrations, and the polarisability is by Clausius and Mossotti's relation. A single permittivity is a mean over directions, and the single index and the reflectance follow from the mean electronic permittivity. The principal indices are listed lowest first, and the birefringence is their spread.", "Tensors have x along a and y in the plane of a and b, and a Born tensor is that of the atom at its site's listed position, with a row for each direction of the field. An element's sites are numbered in the structure's order.", "The structure's stability wasn't tested in HSE06.", "The remaining notes are on the crystal's structure and ground state.", "The gap in r²SCAN is typically 20 to 30% too narrow, by our tests."], "structure": {"cell": {"a": 5.283, "b": 7.899, "c": 9.34, "beta": 111.83}, "sites": [["Na", "4e", -0.0028, 0.0019, 0.2954], ["H", "4e", 0.3731, 0.0366, 0.1317], ["Se", "4e", 0.4151, 0.7252, 0.5619], ["O", "4e", 0.2294, 0.6086, 0.0484], ["O", "4e", 0.2683, 0.2456, 0.8232], ["O", "4e", 0.2714, 0.5677, 0.6393], ["O", "4e", 0.3808, 0.6552, 0.3907]], "relaxed_in": "r²SCAN", "starting_structure": "a measured one from the Crystallography Open Database"}, "values": {"electronic_permittivity": 2.33, "refractive_index": 1.53, "principal_refractive_indices": [1.512, 1.523, 1.549], "birefringence": 0.037, "reflectance_below_the_gap": 0.044, "electronic_polarisability_Å3_per_formula_unit": 6.65, "electronic_permittivity_tensor": [[2.29, 0, -0.01], [0, 2.4, 0], [-0.01, 0, 2.31]], "born_charges_e": [{"site": "Na", "mean": 1.19, "tensor": [[1.24, 0.09, 0.03], [-0.13, 1.14, -0.01], [0.11, 0.05, 1.18]]}, {"site": "H", "mean": 0.66, "tensor": [[0.64, 0.37, -0.07], [0.64, 0.96, -0.06], [-0.21, -0.09, 0.39]]}, {"site": "Se", "mean": 3.09, "tensor": [[2.79, -0.23, -0.11], [0.03, 3.39, 0.22], [-0.06, 0.25, 3.1]]}, {"site": "O1", "mean": -1.21, "tensor": [[-1.16, -0.39, 0.01], [-0.44, -1.41, -0.01], [0, 0.03, -1.05]]}, {"site": "O2", "mean": -1.21, "tensor": [[-1.33, -0.04, -0.33], [0.11, -1.09, 0.14], [-0.36, 0.15, -1.2]]}, {"site": "O3", "mean": -1.23, "tensor": [[-1.1, -0.07, 0.21], [-0.04, -1.7, 0.21], [0.29, 0.14, -0.88]]}, {"site": "O4", "mean": -1.3, "tensor": [[-1.08, 0.31, 0.27], [0.35, -1.27, -0.33], [0.23, -0.35, -1.55]]}]}, "ground_state": {"method": "r²SCAN", "program": "dft", "energy_above_hull_meV_per_atom": 0, "magnetic_order": "none"}, "run_times": {"this_property": ["HSE06 single point (28 atoms, 12 k-points): 22 s on 16 vCPUs (Intel Xeon).", "HSE06 DFPT permittivity and Born charges with their ground state (28 atoms, 12 k-points, further k-points of its own for the field's response): 59 s on 16 vCPUs (AMD EPYC).", "Together these used 22 vCPU-minutes."]}}